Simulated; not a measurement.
{"formula": "KNa2IrN2", "space_group": "Pnnm", "property": "spin–orbit splittings at the band edges", "method": {"name": "r²SCAN with spin–orbit coupling", "program": "dft", "known_error": "In our tests on 11 semiconductors with no atom heavier than tellurium, r²SCAN's split-off energies were typically 5% under the measured ones (in Carrier and Wei, arXiv:cond-mat/0403409), while its gaps are usually too narrow, and its spin splittings have had only one test against measurement (Sakano et al., arXiv:1205.3005)."}, "notes": ["The bands, and so the gap, were made self-consistent with spin–orbit coupling, with no atom moved.", "The crystal has an inversion, which with time reversal keeps every level twofold, so no band's spins are split.", "Coordinates of k are in the reciprocal axes of the conventional cell.", "The remaining notes are on the crystal's structure and ground state.", "The gap in r²SCAN is typically 20 to 30% too narrow, by our tests.", "With spin–orbit coupling a gap in r²SCAN is usually too narrow, so it needn't be nearer the real one than the gap without."], "structure": {"cell": {"a": 5.56, "b": 9.611, "c": 4.383}, "sites": [["K", "2a", 0, 0, 0], ["Na", "4g", 0.4332, 0.2214, 0], ["Ir", "2c", 0, 0.5, 0], ["N", "4g", 0.2178, 0.6351, 0]], "relaxed_in": "r²SCAN", "starting_structure": "a calculated one from the Alexandria database"}, "values": {"r²SCAN_gap_without_the_coupling_eV": 2.54, "r²SCAN_gap_with_the_coupling_eV": 2.36, "valence_top_at": "near k = (0, 0.33, 0.5)", "conduction_bottom_at": "zone-boundary point k = (0.5, 0, 0.5)", "valence_spin_splitting_meV": 0, "valence_spin_splitting_coefficient_α_eV_Å": 0, "conduction_spin_splitting_meV": 0, "conduction_spin_splitting_coefficient_α_eV_Å": 0}, "ground_state": {"method": "r²SCAN", "program": "dft", "energy_above_hull_meV_per_atom": 14, "magnetic_order": "none"}, "notes_on_the_results": {"notes": ["Without the coupling, neither edge is a threefold level that lies clear of the other bands, so no split-off energy is given."]}, "run_times": {"this_property": ["r²SCAN+SOC single point with band energies (12 atoms, 40 k-points, with a search for the band edges over many further k-points): 6 s on 16 vCPUs (AMD EPYC)."]}}